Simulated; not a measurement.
{"formula": "CaSO4", "space_group": "P6_422", "property": "band gap", "method": {"name": "HSE06, without phonons or spin–orbit coupling, but for the values that name the coupling", "program": "dft"}, "notes": ["The remaining notes are on the crystal's structure and ground state.", "A real form can lie above another if it is made at high pressure or temperature. DFT can also misrank two forms, as r²SCAN puts rutile above anatase, and hcp Co above bcc."], "structure": {"cell": {"a": 6.987, "c": 6.28}, "sites": [["Ca", "3c", 0.5, 0, 0], ["S", "3d", 0.5, 0, 0.5], ["O", "12k", 0.1363, 0.4472, 0.6917]], "relaxed_in": "r²SCAN", "starting_structure": "a measured one from the Crystallography Open Database"}, "values": {"band_gap_eV": 7.6, "gap_type": "direct", "valence_top_at": "Γ", "conduction_bottom_at": "Γ", "least_direct_gap_eV": 7.6, "band_gap_with_spin_orbit_eV": 7.6}, "ground_state": {"method": "r²SCAN", "program": "dft", "energy_above_hull_meV_per_atom": 13, "band_gap_eV": 6.54, "magnetic_order": "none"}, "notes_on_the_results": {"notes": ["Spin–orbit coupling doesn't change the gap in r²SCAN on this structure, and so is taken not to change HSE06's.", "The remaining notes are on the crystal's structure and ground state.", "The crystal's relaxation began in space group C222 with 18 atoms in the primitive cell, and ended within 0.03 Å of the higher symmetry of space group P6_422.", "The crystal lies 13 meV per atom above another structure of this formula, a measured one (COD 9017811) in space group Cmcm."], "on_the_method": {"known_error": "In our tests on 19 crystals other than halides to which it gave over 6 eV, HSE06 missed the measured gap, mostly an edge of absorption, by 0.65 eV on average, and was usually too narrow."}}, "run_times": {"this_property": ["HSE06 single point with band energies (18 atoms, 3×3×3 k-mesh, bands at 2 k-points): 24 s on 16 vCPUs (AMD EPYC).", "r²SCAN+SOC single point with band energies (18 atoms, 4×4×4 k-mesh, with a search for the band edges): 93 s on 16 vCPUs (AMD EPYC).", "Together these used 31 vCPU-minutes.", "Of these, the runs added for a study of the band edges with spin–orbit coupling used 25 vCPU-minutes."]}}